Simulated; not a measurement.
{"formula": "Rh2ZrAl", "space_group": "P4/mmm", "property": "electric field gradients and quadrupole couplings", "method": {"name": "r²SCAN", "program": "dft", "known_error": "In our tests on 74 crystals, 83 quadrupole couplings of various elements lay typically 10% from the measured ones, and within 25% four times in five, though small ones can be far off."}, "notes": ["The gradients are for atoms at rest. Vzz is the tensor's principal value of largest size. A coupling is the size of eQVzz/h, for the isotope's tabulated quadrupole moment Q (Stone, IAEA, INDC(NDS)-0833, 2021)."], "caution": "Some of these results are doubtful; see the notes after them.", "structure": {"cell": {"a": 3.016, "c": 6.76}, "sites": [["Rh", "2g", 0, 0, 0.279], ["Zr", "1c", 0.5, 0.5, 0], ["Al", "1d", 0.5, 0.5, 0.5]], "relaxed_in": "r²SCAN", "starting_structure": "a calculated one from the Open Quantum Materials Database"}, "values": {"sites": {"Rh": {"Vzz_1e21_V_per_m2": -1.74, "asymmetry": 0.0}, "Zr": {"Vzz_1e21_V_per_m2": -3.64, "asymmetry": 0.0, "isotope": "91Zr", "quadrupole_coupling_size_MHz": 15.5, "highest_NQR_line_MHz": 4.65}, "Al": {"Vzz_1e21_V_per_m2": -0.7, "asymmetry": 0.0, "Vzz_axis": "along c", "isotope": "27Al", "quadrupole_coupling_size_MHz": 2.48, "highest_NQR_line_MHz": 0.743}}}, "ground_state": {"method": "r²SCAN", "program": "dft", "energy_above_hull_meV_per_atom": 87, "magnetic_order": "none"}, "notes_on_the_results": {"notes": ["By Löwdin's projections, Al's p orbital along the axis of Vzz holds 0.85 electrons, and the two across it 0.72 each on average. These counts move charge from anions to cations, so they compare only between sites with like neighbours, and to about 0.03 electron. In our tests an imbalance of under 0.2 electron followed the gradient poorly.", "At Rh and Zr, a coarser mesh of k-points may change the gradient by up to a quarter, or by 0.04 × 10²¹ V/m² where it is small.", "The remaining notes are on the crystal's structure and ground state.", "The crystal lies 87 meV per atom above another structure of this formula, one from OQMD in space group I4/mmm."]}, "run_times": {"this_property": ["r²SCAN single point with electric field gradients (4 atoms, 16,038 k-points): 19 s on 16 vCPUs (Intel Xeon).", "r²SCAN single point with electric field gradients (4 atoms, 6,272 k-points): 30 s on 4 vCPUs (Intel Xeon).", "r²SCAN single point (4 atoms, 3,388 k-points): 25 s on 4 vCPUs (Intel Xeon).", "Together these used 8.7 vCPU-minutes."]}}